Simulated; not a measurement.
{"formula": "La4IrAu", "space_group": "P2_1/m", "property": "Bader charges", "method": {"name": "r²SCAN, with Bader's analysis of the density", "program": "our DFT code", "known_error": "In our tests on over 100 crystals, our DFT code's and VASP's mean charges of an element differed by 0.01 e in the median, and by about 0.3 e at most, in perchlorates, where our DFT code's match a calculation with all the electrons."}, "notes": ["Sites are numbered by element in the order of the structure's list, and are given only where an element's atoms differ by 0.05 e or more.", "A Bader charge is not an oxidation state: in a salt it's usually smaller, and in an alloy it also counts how the atoms share the space.", "Our own script averages the atoms' charges, and gives any maximum of the density on a bond between two like atoms of a non-metal or metalloid to those atoms.", "Electrons between the atoms, as in an electride, count as an atom's unless the density has a maximum there.", "The values leave out spin–orbit coupling."], "structure": {"cell": {"a": 6.595, "b": 7.188, "c": 8.194, "beta": 108.79}, "sites": [["La", "2e", 0.0669, 0.25, 0.406], ["La", "2e", 0.068, 0.25, 0.877], ["La", "4f", 0.4891, 0.0042, 0.2655], ["Ir", "2e", 0.7439, 0.25, 0.5619], ["Au", "2e", 0.7236, 0.25, 0.0574]], "relaxed_in": "r²SCAN", "starting_structure": "a calculated one from the Alexandria database"}, "values": {"mean_charges_e": {"La": 1.01, "Ir": -2.23, "Au": -1.82}, "charges_of_unlike_sites_e": {"La1": 1.06, "La2": 1.08, "La3": 0.95}, "mean_basin_volumes_Å3": {"La": 28.0, "Ir": 34.6, "Au": 37.1}}, "ground_state": {"method": "r²SCAN", "program": "our DFT code", "energy_above_hull_meV_per_atom": 44, "magnetic_order": "none"}, "repeats": [{"of": "Bader's analysis", "report": ["The program critic2 divided VASP's r²SCAN density of our DFT code's structure among the atoms by Bader's method.", "Bader charges, in e, as each element's mean: La +1.00, Ir −2.21 and Au −1.80.", "Where an element's atoms differ, their charges by site are: La1 +1.06, La2 +1.08 and La3 +0.94."]}], "run_times": {"this_property": ["Our DFT code, r²SCAN single point with Bader charges (12 atoms, 252 k-points): 23 s on 16 vCPUs (AMD EPYC)."]}}